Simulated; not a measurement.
{"formula": "BaAl2S4", "space_group": "Cccm", "property": "refractive index and optical absorption", "method": {"name": "r²SCAN+rVV10 by independent particles, moved to HSE06's gap, without excitons, local fields, phonons or spin–orbit coupling", "program": "dft", "known_error": "In our tests on 54 crystals with direct gaps over 1.2 eV, it missed the refractive index measured below the gap by 3% on average, while Abbe numbers were about a quarter too high, and absorption near the edge was often only half the measured."}, "notes": ["The remaining notes are on the crystal's structure and ground state.", "The gap in r²SCAN+rVV10 is typically 20 to 30% too narrow, by our tests."], "structure": {"cell": {"a": 5.913, "b": 10.923, "c": 10.963}, "sites": [["Ba", "4a", 0, 0, 0.25], ["Al", "8l", 0.0007, 0.2582, 0], ["S", "8k", 0.25, 0.25, 0.1562], ["S", "8l", 0.238, 0.9061, 0]], "relaxed_in": "r²SCAN+rVV10", "starting_structure": "a calculated one from the Alexandria database"}, "values": {"refractive_index_at_long_wavelengths": 2.05, "electronic_permittivity": 4.21, "refractive_index_at_589_nm": 2.11, "refractive_index_at_589_nm_by_polarisation": {"along a": 2.13, "along b": 2.09, "along c": 2.1}, "birefringence_at_long_wavelengths": 0.038, "birefringence_at_589_nm": 0.041, "abbe_number": 28, "onset_of_direct_absorption_at_1_per_μm_eV": 5.21, "onset_above_band_gap_eV": 0.41, "onset_of_direct_absorption_at_10_per_μm_eV": 5.91, "direct_absorption_at_589_nm_per_μm": 0, "efficiency_of_an_ideal_solar_cell_0.5_μm_thick_by_direct_absorption_percent": 0.0}, "ground_state": {"method": "r²SCAN+rVV10", "program": "dft", "energy_above_hull_meV_per_atom": 0, "magnetic_order": "none"}, "notes_on_the_results": {"notes": ["Every transition is moved up by 0.78 eV, which makes the least direct gap 4.80 eV, as in HSE06. That is also its band gap.", "The transition across r²SCAN+rVV10's least direct gap, at Γ, is forbidden or nearly so: its Kane energy 2|p|²/m is under 0.01 eV. The first transition at that point whose mean Kane energy is 1 eV or more lies 0.43 eV higher.", "Direct absorption that is under 1 per μm, but can still matter in a thick piece, begins at the least direct gap of 4.80 eV.", "Some polarisation reaches 1 per μm at 5.01 eV, and at 5.25 eV all of them do, a spread of 0.23 eV. By axis, it is first reached at 5.01 eV along a, 5.21 eV along b and 5.25 eV along c.", "Up to 12 eV, the mean ε₂, smoothed, has a peak of 10 at 7.3 eV.", "The onsets share the error of HSE06's gap. In our tests on crystals other than halides to which it gave 4 to 6 eV, HSE06 missed 14 measured band gaps by 0.4 eV on average, nearly always too narrow, and 28 edges of absorption by as much, either way."]}, "run_times": {"this_property": ["HSE06 single point with band energies (14 atoms, 24 k-points, bands at 3 k-points): 17 s on 16 vCPUs (AMD EPYC).", "r²SCAN+rVV10 single point with independent-particle optics, 2 runs (14 atoms, 48 k-points): 27 s (1 k-point for the optics, 43 empty bands) and 5.0 min (75 empty bands) on 4 vCPUs (AMD EPYC).", "Together these used 27 vCPU-minutes."]}}